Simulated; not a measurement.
{"guest": "Ni", "face": "NiAl(110)", "about": "Ni in place of Al, from the face inwards. That bears on whether it gathers at the face of a growing film of NiAl, or is buried in it. The face was cut from the crystal with a = 2.88 Å, with Al and Ni outermost.", "method": "Plane-wave PAW DFT in VASP 6.6.1, with its usual datasets at 450 eV. rev-vdW-DF2 made the structures, from the proposals of the learned potential PET-MAD. RPBE, BEEF-vdW and r²SCAN+rVV10 are single points on those, with all lengths scaled to each one's own lattice. The face is an ideal one, in a small cell with no other defect, and energies are electronic unless they say otherwise. The slab is Al36Ni36, 10.3 Å thick with its lowest 24 atoms held, in a cell of 0.70 nm² by 23.7 Å. Its k-mesh is 3×3 for structures and 4×4 shifted for energies, which are extrapolated from a Gaussian smearing of 0.2 eV, and have a dipole correction. The slab's runs have no spin, and each state was tested for a magnet from one start in rev-vdW-DF2. Against rev-vdW-DF2's, lengths are +1.3% in RPBE, +0.7% in BEEF-vdW, -0.7% in r²SCAN+rVV10. The guest is counted from ferromagnetic solid Ni, and the atom that it replaces from solid Al, which needn't be in equilibrium with this compound.", "search": "One Al atom was replaced in each of 3 of its planes. At each site, PET-MAD relaxed 32 starts up to 1.5 Å off the site, and DFT the lowest one or two that stayed within 2.4 Å of it and left the other atoms on theirs. Any structure in which whole planes of the film had slid was set aside, even if lower, since these values are for the unfaulted film. The guest may be lower between the atoms, on top of the face, or where a neighbour has filled the site, none of which is sought here, and nor is any barrier.", "known_errors": ["Our check against measurements, mostly quoted ones, had only lone atoms in pure metals, with no halogen and only two on a lattice site. It added the interstitials' zero-point energies. For the deepest H's energy against the enthalpy of solution in the bulk, in 14 cases (H), rev-vdW-DF2 was off by a mean 0.11 eV (24% of their mean size), and by 21% in the changes between them, which met our mark. The first figure is 42% in RPBE, 52% in BEEF-vdW and 23% in r²SCAN+rVV10. For the face's state against the deepest, beside the enthalpy of segregation, in 15 cases (C, S, Si and H), rev-vdW-DF2 was off by a mean 0.29 eV (23% of their mean size), and by 56% in the changes between them, which missed our mark. The first figure is 25% in RPBE, 25% in BEEF-vdW and 30% in r²SCAN+rVV10. Those on a lattice site were off by 0.70 eV (50%) and 0.75 eV (79%), against measurements that we had marked beforehand as weak.", "In random samples, the differences between a case's states and tops moved by a mean 0.01 eV (1% of their mean size) and at most 0.10 eV, in 174 cases, with two more k-points each way in rev-vdW-DF2. Lone atoms' formation energies then moved by a mean 0.01 eV (1% of their mean size) and at most 0.14 eV, in 171 cases. The Bader charges' grid wasn't tested.", "Our DFT code, a second code with its own datasets, differed on the energies between states and tops by a mean 0.02 eV (1% of their mean size) and at most 0.14 eV, in 122 cases, and in r²SCAN+rVV10 by a mean 0.02 eV (1% of their mean size) and at most 0.15 eV, in 122 cases. It didn't repeat the formation energies.", "On lattice sites, a larger slab moved those differences in rev-vdW-DF2 by a mean 0.11 eV (13% of their mean size) and at most 0.53 eV, in 18 cases, and the formation energies by a mean 0.09 eV (5% of their mean size) and at most 0.59 eV, in 20 cases.", "Between the atoms, a larger slab moved those differences in rev-vdW-DF2 by a mean 0.08 eV (4% of their mean size) and at most 0.37 eV, in 9 cases, and the formation energies by a mean 0.05 eV (4% of their mean size) and at most 0.20 eV, in 9 cases.", "With three times the starts, on the same potential, 1 of 119 states and 1 of 15 tops were new or over 0.05 eV lower."], "sites": [{"site_under_the_outermost_atoms_Å": 0.0, "the_guest_lies": "in the site", "formation_energy_eV": {"rev-vdW-DF2": 1.55, "RPBE": 1.38, "BEEF-vdW": 1.39, "r²SCAN+rVV10": 1.79, "range": "0.41 eV, 27% of their mean size", "signs": "agree"}, "energy_over_that_at_4.2_Å_eV": {"rev-vdW-DF2": 0.47, "RPBE": 0.34, "BEEF-vdW": 0.31, "r²SCAN+rVV10": 0.52, "range": "0.21 eV, 51% of their mean size", "signs": "agree"}, "in_rev-vdW-DF2": {"move_off_the_site_Å": 0.19, "height_over_the_clean_face's_outermost_atoms_Å": -0.19, "nearest_neighbours_Å": {"Ni": [2.47, 2.47, 2.51, 2.51, 2.53, 2.53], "Al": [2.76, 2.76, 2.77, 2.77]}, "bader_charge_e": -0.21, "largest_move_of_a_film_atom_Å": 0.12, "it_and_its_neighbours_Å": "Ni 0.00 0.00 -0.19; Ni -0.48 1.37 -2.19; Ni 0.48 -1.37 -2.19; Ni 2.43 -0.66 -0.19; Ni -2.43 0.66 -0.19; Ni -1.48 -2.05 -0.20; Ni 1.48 2.05 -0.20; Al 0.92 -2.60 -0.01; Al -0.92 2.60 -0.01; Al 1.89 0.67 -2.10; Al -1.90 -0.67 -2.10"}}, {"site_under_the_outermost_atoms_Å": 2.1, "the_guest_lies": "in the site", "formation_energy_eV": {"rev-vdW-DF2": 1.16, "RPBE": 1.12, "BEEF-vdW": 1.15, "r²SCAN+rVV10": 1.35, "range": "0.23 eV, 19% of their mean size", "signs": "agree"}, "energy_over_that_at_4.2_Å_eV": {"rev-vdW-DF2": 0.08, "RPBE": 0.07, "BEEF-vdW": 0.07, "r²SCAN+rVV10": 0.08, "range": "0.01 eV, of values near zero", "signs": "agree"}, "in_rev-vdW-DF2": {"move_off_the_site_Å": 0.06, "height_over_the_clean_face's_outermost_atoms_Å": -2.19, "nearest_neighbours_Å": {"Ni": [2.43, 2.43, 2.49, 2.49, 2.5, 2.5, 2.51, 2.51], "Al": [2.77, 2.77, 2.84, 2.84, 2.9, 2.9]}, "bader_charge_e": -0.19, "largest_move_of_a_film_atom_Å": 0.09, "it_and_its_neighbours_Å": "Ni 0.00 0.00 -2.19; Ni -0.48 1.38 -0.25; Ni 0.48 -1.38 -0.25; Ni 0.49 -1.39 -4.20; Ni -0.49 1.39 -4.20; Ni -2.41 0.69 -2.15; Ni 2.41 -0.69 -2.15; Ni 1.45 2.05 -2.15; Ni -1.45 -2.05 -2.15; Al 1.87 0.66 -4.12; Al -1.87 -0.66 -4.12; Al 0.95 -2.68 -2.16; Al -0.95 2.68 -2.16; Al -1.88 -0.66 -0.09; Al 1.88 0.66 -0.09"}}, {"site_under_the_outermost_atoms_Å": 4.2, "the_guest_lies": "in the site", "formation_energy_eV": {"rev-vdW-DF2": 1.08, "RPBE": 1.05, "BEEF-vdW": 1.08, "r²SCAN+rVV10": 1.28, "range": "0.23 eV, 20% of their mean size", "signs": "agree"}, "in_rev-vdW-DF2": {"move_off_the_site_Å": 0.03, "height_over_the_clean_face's_outermost_atoms_Å": -4.2, "nearest_neighbours_Å": {"Ni": [2.51, 2.51, 2.52, 2.52, 2.52, 2.53, 2.53, 2.53], "Al": [2.78, 2.78, 2.81, 2.81, 2.82, 2.82]}, "bader_charge_e": -0.23, "largest_move_of_a_film_atom_Å": 0.09, "it_and_its_neighbours_Å": "Ni 0.00 0.00 -4.20; Ni 0.48 -1.38 -2.15; Ni -0.48 1.38 -2.15; Ni 0.49 -1.39 -6.24; Ni -0.49 1.39 -6.24; Ni -2.43 0.70 -4.17; Ni 2.43 -0.69 -4.17; Ni 1.46 2.07 -4.17; Ni -1.46 -2.07 -4.17; Al -1.86 -0.65 -6.15; Al 1.87 0.66 -6.15; Al 0.94 -2.65 -4.18; Al -0.94 2.65 -4.18; Al 1.87 0.66 -2.19; Al -1.87 -0.66 -2.19"}}], "run_times": ["rev-vdW-DF2 single points on a crystal at several volumes in VASP, 3 runs (1 to 2 atoms): 356 to 381 s each on 16 vCPUs (AMD EPYC).", "RPBE single points on a crystal at several volumes in VASP, 3 runs (1 to 2 atoms): 19 to 41 s each on 16 vCPUs (AMD EPYC).", "BEEF-vdW single points on a crystal at several volumes in VASP, 3 runs (1 to 2 atoms): 347 to 385 s each on 16 vCPUs (AMD EPYC).", "r²SCAN+rVV10 single points on a crystal at several volumes in VASP, 3 runs (1 to 2 atoms): 86 to 106 s each on 16 vCPUs (AMD EPYC).", "a search with the learned potential PET-MAD, 4 runs (72 atoms): 37 to 53 s each on 16 vCPUs (AMD EPYC, Intel Xeon).", "rev-vdW-DF2 relaxation of a slab in VASP, with the learned potential PET-MAD choosing the steps, 5 runs (72 atoms): 630 to 910 s each on 16 vCPUs (AMD EPYC).", "rev-vdW-DF2 single point on a slab in VASP, with Bader's charges by critic2, 4 runs (72 atoms): 428 to 659 s each on 16 vCPUs (AMD EPYC, Intel Xeon).", "RPBE, BEEF-vdW and r²SCAN+rVV10 single points on a slab in VASP, 4 runs (72 atoms): 2,045 to 2,735 s each on 16 vCPUs (AMD EPYC).", "rev-vdW-DF2 test for spin in VASP, 4 runs (72 atoms): 1,270 to 7,528 s each on 16 vCPUs (AMD EPYC, Intel Xeon)."]}